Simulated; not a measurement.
{"formula": "Ca2La3Ir2", "space_group": "C2/m", "property": "orbital make-up of the electronic states", "method": {"name": "r²SCAN, with Löwdin's projections of the states", "program": "our DFT code", "known_error": "In our tests on 61 crystals, our DFT code and VASP agreed within 0.05 eV on a centre and 1 point on a share nine times in ten, but another choice of orbitals often changes a share by 10 to 60% of itself, and typically moves a centre by 0.1 eV, or by 0.3 for an early metal's d and 0.7 for a metal's p."}, "notes": ["Our DFT code projects the states on free atoms' orbitals, made orthogonal by Löwdin's method, and our own script averages over energy, so counts and shares are approximate.", "A shell's centre is the mean energy of the middle 80% of its filled states, over all its element's atoms, and its marks are the means around their 10% and 90% points. Its count includes its share of the bonds, so a formally empty shell has one too.", "Energies are from the Fermi level, and states are counted down to −12 eV, or −17 for La 5d. A shell may have gaps between its marks, so its centre is a mean and needn't be a level. Weight in a distant band can pull a mark far out, and the centre too.", "Densities of states are of both spins, and are converged to about 5%, except beside narrow peaks and in dips. Those at the Fermi level are averaged over about 0.1 eV, so beside a steep edge they take in its tail.", "The rest of the states lies in shells that aren't named, such as most elements' outer s, or in no orbital, as between the atoms. Most metals' empty p shells aren't projected on, so their neighbours' counts and shares take in part of that weight.", "The empty d shell of Ca is projected on for the shares, and not for the counts.", "The d shells of Ca and La are wide enough to take in part of the neighbours' states, so their weight in the filled states and at the Fermi level can be too high.", "The f shell of La is empty in the free atom, so its count is mixed in from other states, and its weight in the filled states and at the Fermi level depends much on the projection.", "These states are calculated without spin–orbit coupling, which would split Ir 5d."], "structure": {"cell": {"a": 12.899, "b": 3.983, "c": 9.45, "beta": 118.55}, "sites": [["Ca", "4i", 0.3207, 0, 0.1942], ["La", "2a", 0, 0, 0], ["La", "4i", 0.1178, 0, 0.4295], ["Ir", "4i", 0.3309, 0, 0.748]], "relaxed_in": "r²SCAN", "starting_structure": "a calculated one from the Alexandria database"}, "values": {"filled_shells": {"La 5d": {"electrons_per_atom": 2.3, "centre_eV": -1.95, "lower_mark_eV": -3.5, "upper_mark_eV": -0.3}, "La 4f": {"electrons_per_atom": 0.2, "centre_eV": -2.02, "lower_mark_eV": -3.0, "upper_mark_eV": -0.3}, "Ir 5d": {"electrons_per_atom": 8.2, "centre_eV": -2.46, "lower_mark_eV": -3.0, "upper_mark_eV": -1.8}}, "states_at_the_fermi_level_per_eV_per_atom": 0.74, "mean_states_per_eV_per_atom_in_ranges_from_the_fermi_level": {"−1.5 to 0 eV": 0.61, "−0.3 to 0 eV": 0.71, "0 to 0.3 eV": 0.87, "0 to 1.5 eV": 1.07}, "shares_at_the_fermi_level_percent": {"La 5d": 51, "Ca 3d": 17, "Ir 5d": 8, "La 4f": 4, "the rest": 21}, "states_at_the_fermi_level_per_eV_per_atom_of_its_element": {"Ca 3d": 0.44, "La 5d": 0.87, "La 4f": 0.061, "Ir 5d": 0.2}}, "ground_state": {"method": "r²SCAN", "program": "our DFT code", "energy_above_hull_meV_per_atom": 28, "magnetic_order": "none"}, "notes_on_the_results": {"notes": ["Within 1.5 eV of the Fermi level the density of states, per eV and atom and averaged over about 0.1 eV, is highest (1.67) at +1.35 eV. Within 1.5 eV of the Fermi level it is lowest (0.32) at the lower end of that range."]}, "run_times": {"this_property": ["Our DFT code, r²SCAN single point with density of states, 2 runs (7 atoms, 10×10×10 k-mesh, 18×18×18 k-mesh for the density of states): 1.9 to 2.0 min each on 16 vCPUs (AMD EPYC).", "Of these, the runs added for the analysis of the shells (methods run: r²SCAN) used 30 vCPU-minutes.", "Of these, the runs added for the analysis of the Fermi level (methods run: r²SCAN) used 31 vCPU-minutes.", "A calculation may also rest on runs that weren't added for it."]}}